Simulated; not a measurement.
{"formula": "Cu3GaF8", "space_group": "C2", "property": "magnetic ground state among collinear orders", "method": {"name": "r²SCAN", "program": "dft", "known_error": "On oxides and halides that come out as metals without a U in our tests, it told rightly whether a magnet has a net moment or is an antiferromagnet in 25 of 44, and gave moments to 32 of 38 that have no magnetic order. Its competing phases and elements may have used any of our builds. Put on one zero, their energies agreed within 0.13 meV per atom in nine of ten, but about one magnetic run in fifty ended in another state."}, "notes": ["The moments are spins alone, and a site's is that within a sphere whose radius is about 0.4 of its atom's shortest bond.", "A label such as Cu1 counts that element's sites, in the structure's order.", "Without a U, r²SCAN can turn an insulating oxide or halide with moments into a metal.", "r²SCAN can give a metal moments that are too large, or that the real one lacks, and can choose the wrong order."], "caution": "Some of these results are doubtful; see the notes after them.", "structure": {"cell": {"a": 5.239, "b": 9.857, "c": 5.988, "beta": 92.63}, "sites": [["Cu", "2a", 0, 0, 0], ["Cu", "4c", 0.2447, 0.2473, 0.7551], ["Ga", "2b", 0, 0.9855, 0.5], ["F", "2a", 0, 0.1972, 0], ["F", "2a", 0, 0.7999, 0], ["F", "2b", 0, 0.1839, 0.5], ["F", "2b", 0, 0.7896, 0.5], ["F", "4c", 0.227, 0.0049, 0.756], ["F", "4c", 0.2379, 0.4714, 0.6952]], "relaxed_in": "r²SCAN", "starting_structure": "a calculated one from the Alexandria database"}, "values": {"magnetic_order": "ferromagnetic", "kind_of_order_is_decided_in_this_method": true, "net_moment_μB_per_formula_unit": 2.0, "magnetisation_T": 0.15, "site_moments_μB": {"Cu1": 0.69, "Cu2": 0.48, "F2": 0.1, "F1": 0.1, "F4": 0.03, "F3": 0.04, "F5": 0.05}, "spin_polarisation_at_fermi_level_percent": -100, "whole_band_gap_of_the_insulating_spin_eV": 2.89, "list_of_orders_from_another_structure_or_filling": [{"order": "parallel spins", "energy_meV_per_magnetic_atom": 0}, {"order": "spins opposed in none of the Cu–Cu pairs at 3.15 Å, none at 3.93 Å and all at 4.02 Å", "energy_meV_per_magnetic_atom": 6.1}, {"order": "spins opposed in half of the Cu–Cu pairs at 3.15 Å, none at 3.93 Å and none at 4.02 Å", "energy_meV_per_magnetic_atom": 7.0}, {"order": "spins opposed in 1/4 of the Cu–Cu pairs at 3.15 Å, half at 3.93 Å and half at 4.02 Å", "energy_meV_per_magnetic_atom": 12.4}, {"order": "spins opposed in half of the Cu–Cu pairs at 3.15 Å, all at 3.93 Å and all at 4.02 Å", "energy_meV_per_magnetic_atom": 47}]}, "ground_state": {"method": "r²SCAN", "program": "dft", "energy_above_hull_meV_per_atom": 92}, "notes_on_the_results": {"notes": ["By their coarse meshes of k-points, the list's energies can be several meV off.", "The runs in the list of orders had another structure, spin state or filling of the orbitals than the ground state, so their energies don't measure the coupling of its spins.", "The polarisation is averaged over about 0.1 eV, and is negative since it favours the minority spin.", "In a separate calculation of its elastic constants at 0 K, a strain lowered the structure's energy, so it came out mechanically unstable. These values are for it undistorted.", "The crystal's relaxation began in space group C222 with 12 atoms in the primitive cell, and didn't keep that symmetry.", "The pairs that F bridges at over 140° are Cu–F–Cu at 3.88 to 4.15 Å (144 to 157°).", "This is the lowest state found from 20 collinear starts. The list's distances and energies, per Cu, are from rougher runs with fewer k-points, on one structure from earlier in the search, far from the final one. With the two compared states relaxed and with the full k-points, the best other state (spins opposed in half of the pairs at 3.15 Å, none at 3.93 Å and none at 4.02 Å) lies 4.5 meV per Cu higher. The list leaves out further states, from +14.5 up.", "Parallel spins gain 39 meV per Cu by a distortion that changes the crystal's symmetry, to which an opposed order led, and the comparison allows for that.", "It is a half-metal, with its gap in the majority spin."]}}